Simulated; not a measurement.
{"formula": "Ti2CrRh9", "space_group": "P4/mmm", "property": "relaxed structure and formation energy", "method": {"name": "r²SCAN", "program": "dft", "known_error": "On magnetic metals in our tests, it missed measured formation enthalpies by 0.08 eV per atom and volumes by 2% on average. Its competing phases and elements may have used any of our builds. Put on one zero, their energies agreed within 0.13 meV per atom in nine of ten, but about one magnetic run in fifty ended in another state."}, "notes": ["A learned potential took the relaxation's first steps, and DFT finished it. No distortion of lower symmetry was looked for, except any that an order of spins or orbitals brings, so the crystal may be unstable against one.", "The hull is built from a list of measured and predicted phases of these elements, in the same method. Most of those were relaxed by a learned potential and then loosely by DFT, which in a few left the potential's cell as it was.", "In our tests the cohesive energies of 22 transition metals missed by 0.4 eV per atom on average, and a compound carries its elements' errors in proportion.", "The states at the Fermi level are averaged over about 0.1 eV.", "A label such as Rh1 counts that element's sites, in the structure's order.", "The formation energy is relative to ω-Ti (lower in r²SCAN than its usual form), antiferromagnetic bcc Cr and fcc Rh.", "Our list of phases has no other structure of this formula, so none was compared.", "r²SCAN puts the magnetic metals Cr, Fe and Co too low in energy beside many of their compounds, so one that has been made can seem unstable, most of all where that element is among its competing phases. In our tests, the formation energies of CoSb, Co₂P, Zr₂Co, HfCo₂, FeGe, FeSi and Cr₃Si lay about 0.1 to 0.2 eV per atom above measured ones, but those of Pt's alloys with Cr or Fe (CrPt₃, FePt, FePt₃ and Fe₃Pt) lay about as far below.", "r²SCAN can give a metal moments that are too large, or that the real one lacks, and can choose the wrong order."], "caution": "Some of these results are doubtful; see the notes after them.", "structure": {"cell": {"a": 3.805, "c": 11.44}, "sites": [["Ti", "2g", 0, 0, 0.3343], ["Cr", "1a", 0, 0, 0], ["Rh", "1c", 0.5, 0.5, 0], ["Rh", "2e", 0, 0.5, 0.5], ["Rh", "2h", 0.5, 0.5, 0.3318], ["Rh", "4i", 0, 0.5, 0.1634]], "relaxed_in": "r²SCAN", "before_relaxation": {"source": "a calculated one from the Alexandria database", "space_group": "P4/mmm", "cell": {"a": 3.829, "c": 11.526}, "sites": [["Ti", "2g", 0, 0, 0.335], ["Cr", "1a", 0, 0, 0], ["Rh", "1c", 0.5, 0.5, 0], ["Rh", "2e", 0, 0.5, 0.5], ["Rh", "2h", 0.5, 0.5, 0.3308], ["Rh", "4i", 0, 0.5, 0.161]]}}, "values": {"formation_energy_eV_per_atom": -0.49, "energy_above_hull_meV_per_atom": 9, "cohesive_energy_eV_per_atom": 5.64, "band_gap_eV": 0.0, "states_at_fermi_level_per_eV_per_atom": 0.78, "unenhanced_sommerfeld_coefficient_mJ_per_K2_per_mol_of_atoms": 1.84, "density_g_per_cm3": 10.77, "volume_Å3_per_atom": 13.8, "magnetic_order": "antiferromagnetic", "kind_of_order_is_decided_in_this_method": true, "net_moment_μB_per_formula_unit": 0.0, "dimensions_of_bonding": 3, "is_polar": false, "nearest_neighbours_Å": {"Cr–Rh": 2.67, "Rh–Rh": 2.67, "Ti–Rh": 2.69}, "neighbours": {"Ti": "12 Rh (8 at 2.69 and 4 at 2.73 Å) [cuboctahedron]", "Cr": "12 Rh (8 at 2.67 and 4 at 2.69 Å) [cuboctahedron]", "Rh1": "8 Rh at 2.67 Å and 4 Cr at 2.69 Å [cuboctahedron]", "Rh2": "4 Ti at 2.69 Å and 8 Rh (4 at 2.69 and 4 at 2.71 Å) [cuboctahedron]", "Rh3": "4 Ti at 2.69 Å and 8 Rh at 2.71 Å [cuboctahedron]", "Rh4": "2 Cr at 2.67 Å, 8 Rh (2 at 2.67, 4 at 2.69 and 2 at 2.71 Å) and 2 Ti at 2.73 Å [cuboctahedron]"}, "shortest_distances_of_other_pairs_Å": {"Ti–Ti": 3.79, "Cr–Cr": 3.81, "Ti–Cr": 3.82}, "lowest_mixture_of_other_formulas": [{"formula": "TiRh3", "space_group": "Pm-3m", "share_of_atoms": 0.667, "formation_energy_eV_per_atom": -0.671, "structure_is_from": "the Materials Project"}, {"formula": "CrRh3", "space_group": "Pm-3m", "share_of_atoms": 0.333, "formation_energy_eV_per_atom": -0.155, "structure_is_from": "the Materials Project"}], "energy_above_that_mixture_meV_per_atom": 9}, "notes_on_the_results": {"notes": ["A non-collinear magnetic order, of which none was calculated, is likely to be lower.", "In its magnetic order, a distortion shifts atoms by up to 0.01 Å, which is averaged out in the structure that is given."]}, "run_times": {"relaxation_and_ground_state": ["The learned potential PET-OMat, first guess at the structure, which DFT may not use (12 atoms): 12 s on 4 vCPUs (AMD EPYC).", "r²SCAN single point, 6 runs (12 atoms): from 13 s (243 k-points, light settings) to 25 s (256 k-points, spin-polarised, light settings) on 4 vCPUs (AMD EPYC), summing to 1.9 min.", "r²SCAN single point, 12 runs (spin-polarised): from 10 s (24 atoms, 100 k-points, light settings) to 2.5 min (48 atoms, 256 k-points) on 16 vCPUs (AMD EPYC), summing to 8.8 min.", "r²SCAN relaxation, 3 runs (spin-polarised): from 17 s (12 atoms, 256 k-points, 5 steps) to 1.8 min (48 atoms, 72 k-points, 4 steps) on 16 vCPUs (AMD EPYC), summing to 2.8 min.", "r²SCAN single point with band energies (48 atoms, 256 k-points, bands at 84 k-points, spin-polarised): 4.6 min on 16 vCPUs (AMD EPYC).", "Together these used 4.4 vCPU-hours."]}}